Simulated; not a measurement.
{"material": "amorphous Si₅₅N₂₈C₁₂H₅ at 2.424 g/cm³", "family": "covalent amorphous films", "design": {"base": "Si", "second": "H", "second_percent": 5, "third": "C", "third_percent": 12, "fourth": "N", "fourth_percent": 28, "packing": 91}, "nominal_atomic_percent": {"C": 12.0, "H": 5.0, "N": 28.0, "Si": 55.0}, "method": "One cell of this glass, which learned potentials quenched from the melt and DFT then relaxed. One cell's values scatter about the glass's. Springs hindered gas molecules from forming while it was hot, and where there is Si they also hinder any O from bonding to C or H. The density is an input. So fast a quench leaves far more dangling bonds than a real film has, and the composition may really crystallise or unmix. VASP then calculated the cells in r²SCAN+rVV10 at one k-point, without spin. A cell counts as relaxed if no force is over 0.15 eV/Å. A learned potential proposes how the ions follow a strain or a field, and directions in which it slides are pinned. That can leave one cell's modulus a fifth too high. The moduli are Voigt's averages, an upper bound. Neighbours are counted within 0.4 Å of the sum of their covalent radii but not across four-membered rings, and their means are over the atoms other than hydrogen. The mean bond length averages each kind of bond's median, and leaves out bonds to hydrogen. The formation energy is from the elements' crystals and molecules, whose runs had their own cutoff and k-meshes, with no correction. The electrons' responses are plain r²SCAN's. The spectrum is of independent electrons on a finer mesh, with the empty bands raised by HSE06's shift. The index is at 633 nm, from ε∞ in a finite field, with that spectrum's dispersion. A defect's absorption can pull a cell's index below √ε∞.", "check_against_measurements": {"summary": "Against measurements on deposited films, at their measured densities, this method's mean error, and its root-mean-square error in a change, were: Young's modulus 15% high and 31% (9 cases, and 4 with no value); index 31% high and 76% (10 cases, and 7 with no value); dielectric constant κ 4% low and 23% (13 cases, and 1 with no value). Over amorphous materials of all sorts, they were 1% high and 2% for 50 bond lengths, and 1% high and 13% for 53 coordination numbers. The index did no better than predicting no change. No formation energy or thermal conductivity was compared.", "properties": {"Young's modulus": {"bar": "missed, with an error in a change of 31%, against a bar of 22% and 143% for predicting no change", "least_change_taken_as_resolved": "37%"}, "dielectric constant κ": {"bar": "missed, with an error in a change of 23%, against a bar of 15% and 40% for predicting no change", "least_change_taken_as_resolved": "27%"}, "mean bond length": {"bar": "missed, with an error in a change of 2.7% among films, against a bar of 2% and 22% for predicting no change", "least_change_taken_as_resolved": "4%"}, "mean coordination number": {"bar": "missed, with an error in a change of 13% (15% among films), against a bar of 10% and 69% for predicting no change", "least_change_taken_as_resolved": "17%"}}, "failed": {"refractive index": "an error in a change of 76%, against a bar of 3.5% and 18% for predicting no change"}}, "atoms_in_the_cell": {"C": 12, "H": 6, "N": 28, "Si": 56}, "density_g_per_cm3": 2.424, "youngs_modulus_gpa": 148.588, "mean_coordination": 3.604, "mean_bond_length_angstrom": 1.961, "formation_energy_ev_per_atom": -0.302, "pressure_gpa": -3.062, "bulk_modulus_gpa": 86.692, "shear_modulus_gpa": 61.181, "failures": [], "structure_from_the_learned_potential": {"cubic_cell_side_angstrom": 11.316, "positions_angstrom": {"C": [[10.15, 0.682, 3.1], [0.011, 8.835, 5.596], [5.979, 9.84, 3.961], [2.002, 5.524, 7.257], [9.637, 7.307, 0.696], [2.471, 3.754, 9.364], [9.575, 6.928, 9.209], [3.541, 1.293, 4.229], [10.516, 6.026, 0.545], [7.241, 2.58, 6.991], [10.062, 9.603, 5.518], [9.33, 2.954, 4.925]], "H": [[6.622, 1.872, 7.562], [5.027, 9.319, 4.107], [5.75, 10.707, 3.339], [10.21, 0.204, 6.847], [4.158, 0.904, 3.43], [7.302, 0.841, 9.389]], "N": [[9.272, 2.721, 9.287], [9.733, 1.022, 7.241], [7.996, 0.201, 5.166], [8.531, 1.084, 0.302], [8.247, 4.056, 0.195], [10.373, 3.016, 0.805], [0.527, 2.875, 7.872], [8.911, 4.85, 2.78], [11.105, 9.642, 1.459], [6.8, 4.53, 4.706], [9.055, 4.815, 7.341], [0.719, 1.618, 5.171], [0.233, 4.247, 5.663], [0.914, 0.862, 1.08], [2.836, 3.012, 6.455], [5.011, 4.585, 7.189], [6.885, 6.713, 7.655], [7.62, 2.352, 2.679], [8.674, 9.56, 2.842], [6.966, 4.486, 9.21], [0.424, 1.169, 9.608], [7.366, 9.027, 6.304], [9.577, 6.091, 5.162], [10.37, 7.401, 3.261], [0.689, 3.198, 2.871], [7.406, 7.118, 3.489], [4.704, 6.13, 9.531], [1.375, 10.682, 3.574]], "Si": [[9.848, 4.514, 5.821], [5.867, 5.523, 8.38], [4.787, 9.914, 6.957], [3.316, 0.249, 9.972], [8.758, 1.391, 2.023], [8.156, 3.654, 8.27], [10.903, 5.942, 9.968], [0.271, 11.092, 2.278], [0.869, 8.877, 7.339], [1.612, 4.747, 3.118], [5.989, 3.639, 6.005], [4.136, 7.33, 1.264], [8.562, 1.617, 6.045], [1.111, 5.864, 0.92], [8.681, 6.555, 7.616], [1.584, 9.391, 4.739], [7.126, 8.78, 2.941], [10.999, 7.148, 4.858], [10.54, 1.834, 8.51], [3.979, 6.154, 3.312], [2.58, 7.291, 7.276], [9.249, 10.636, 4.194], [5.792, 8.953, 0.988], [5.078, 11.156, 0.119], [4.715, 5.473, 11.217], [1.323, 5.618, 5.385], [1.998, 0.534, 4.719], [2.173, 7.723, 11.27], [8.99, 6.377, 3.559], [9.549, 4.563, 1.213], [8.402, 7.25, 10.654], [9.077, 2.635, 10.992], [10.404, 8.678, 9.022], [3.685, 7.58, 9.351], [4.936, 9.649, 9.291], [6.156, 7.776, 6.455], [8.042, 3.602, 3.702], [6.671, 10.436, 5.567], [2.471, 10.594, 6.726], [2.964, 7.511, 4.894], [0.743, 2.609, 1.207], [9.001, 8.801, 6.747], [1.876, 2.005, 8.999], [2.476, 4.09, 11.247], [0.315, 9.27, 11.115], [1.125, 0.104, 10.815], [9.937, 8.531, 2.047], [4.058, 2.488, 5.34], [7.324, 0.17, 10.712], [6.182, 6.209, 4.396], [7.053, 9.169, 10.369], [7.11, 5.116, 10.84], [0.978, 4.61, 8.595], [3.332, 4.269, 7.601], [1.097, 2.885, 6.234], [10.892, 2.249, 4.002]]}}, "structure_relaxed_by_dft": {"cubic_cell_side_angstrom": 11.316, "positions_angstrom": {"C": [[10.155, 0.711, 3.1], [0.04, 8.832, 5.652], [5.981, 10.008, 3.809], [1.993, 5.536, 7.165], [9.642, 7.284, 0.758], [2.396, 3.904, 9.396], [9.471, 6.963, 9.236], [3.52, 1.157, 4.395], [10.544, 6.015, 0.59], [7.209, 2.58, 6.986], [10.062, 9.589, 5.515], [9.3, 2.949, 4.935]], "H": [[6.602, 1.875, 7.581], [4.964, 9.6, 3.842], [5.958, 10.89, 3.154], [10.159, 0.174, 6.898], [4.115, 0.734, 3.594], [7.609, 0.677, 9.237]], "N": [[9.21, 2.77, 9.281], [9.707, 1.024, 7.252], [7.998, 0.183, 5.17], [8.5, 1.098, 0.289], [8.258, 4.063, 0.203], [10.39, 3.016, 0.798], [0.481, 2.935, 7.926], [8.903, 4.853, 2.783], [11.164, 9.653, 1.521], [6.777, 4.526, 4.701], [8.986, 4.857, 7.33], [0.69, 1.59, 5.241], [0.18, 4.212, 5.685], [0.966, 0.88, 1.093], [2.798, 2.995, 6.505], [4.975, 4.574, 7.204], [6.806, 6.716, 7.625], [7.616, 2.352, 2.669], [8.691, 9.587, 2.83], [6.944, 4.5, 9.216], [0.259, 1.26, 9.694], [7.282, 8.939, 6.056], [9.585, 6.085, 5.132], [10.383, 7.432, 3.282], [0.719, 3.207, 2.907], [7.384, 7.144, 3.488], [4.679, 6.053, 9.581], [1.323, 10.664, 3.661]], "Si": [[9.796, 4.513, 5.827], [5.827, 5.511, 8.397], [4.825, 9.841, 6.989], [3.077, 0.365, 9.486], [8.749, 1.387, 2.01], [8.107, 3.677, 8.258], [10.875, 5.975, 9.97], [0.29, 11.131, 2.306], [0.901, 8.841, 7.362], [1.681, 4.768, 3.153], [5.958, 3.639, 6.007], [4.233, 7.328, 1.29], [8.536, 1.614, 6.048], [1.127, 5.911, 1.008], [8.59, 6.577, 7.663], [1.474, 9.166, 4.505], [7.117, 8.824, 2.888], [11.014, 7.132, 4.856], [10.458, 1.866, 8.529], [3.986, 6.232, 3.375], [2.596, 7.295, 7.269], [9.259, 10.661, 4.182], [5.803, 9.018, 0.922], [5.017, 11.052, 10.865], [4.738, 5.415, 11.272], [1.269, 5.543, 5.367], [1.951, 0.425, 4.913], [2.294, 7.734, 0.045], [8.985, 6.401, 3.524], [9.564, 4.564, 1.22], [8.383, 7.203, 10.763], [9.077, 2.647, 10.989], [10.917, 8.234, 9.309], [3.729, 7.542, 9.374], [5.248, 9.38, 9.239], [6.065, 7.729, 6.372], [8.031, 3.604, 3.699], [6.613, 10.453, 5.483], [2.529, 10.63, 7.203], [3.201, 7.775, 4.959], [0.76, 2.628, 1.232], [8.88, 8.611, 6.416], [1.706, 2.189, 9.135], [2.463, 4.15, 11.294], [0.49, 9.305, 11.237], [1.099, 0.171, 10.787], [9.954, 8.543, 2.049], [4.018, 2.466, 5.38], [7.38, 0.15, 10.605], [6.158, 6.199, 4.364], [7.222, 9.133, 10.405], [7.107, 5.107, 10.853], [0.936, 4.723, 8.558], [3.295, 4.278, 7.628], [1.061, 2.875, 6.279], [10.894, 2.263, 4.037]]}}, "run_times": ["melt and quenches on learned NEPs in LAMMPS, and an anneal on PET-MAD-S 1.6, 6 runs (102 to 105 atoms): 3,298 to 4,857 s each on 4 vCPUs (AMD EPYC).", "r²SCAN+rVV10 relaxation in VASP, 6 runs (102 to 105 atoms): 415 to 811 s each on 16 vCPUs (AMD EPYC, Intel Xeon).", "r²SCAN response to a field in VASP, 2 runs (102 to 103 atoms): 1,237 to 2,216 s each on 16 vCPUs (AMD EPYC).", "r²SCAN+rVV10 force constants in VASP, 2 runs (102 to 103 atoms): 883 to 918 s each on 16 vCPUs (AMD EPYC).", "r²SCAN+rVV10 elastic constants in VASP, 6 runs (102 to 105 atoms): 656 to 1,304 s each on 16 vCPUs (AMD EPYC, Intel Xeon).", "HSE06 levels in VASP, 4 runs (102 to 105 atoms): 112 to 143 s each on 16 vCPUs (AMD EPYC, Intel Xeon).", "r²SCAN optical spectrum in VASP, 4 runs (102 to 105 atoms): 280 to 819 s each on 16 vCPUs (AMD EPYC, Intel Xeon).", "r²SCAN response to a field in VASP, with no result, 2 runs: 106 to 5,703 s each on 16 vCPUs (AMD EPYC)."]}